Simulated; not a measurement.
{"formula": "RaAl(BO3)F2", "space_group": "P-62c", "property": "refractive index and optical absorption", "method": {"name": "r²SCAN by independent particles, moved to HSE06's gap, without excitons, local fields, phonons or spin–orbit coupling", "program": "dft", "known_error": "In our tests on 54 crystals with direct gaps over 1.2 eV, it missed the refractive index measured below the gap by 3% on average, while Abbe numbers were about a quarter too high, and absorption near the edge was often only half the measured."}, "notes": ["The onsets share the error of HSE06's gap. In our tests on 19 crystals other than halides to which it gave over 6 eV, HSE06 missed the measured gap, mostly an edge of absorption, by 0.65 eV on average, and was usually too narrow.", "The remaining notes are on the crystal's structure and ground state.", "Nearly all the compounds of Ra from which the hull is built are copies of like elements' compounds, so a missing competing phase is likelier than usual.", "The gap in r²SCAN is typically 20 to 30% too narrow, by our tests."], "caution": "Some of these results are doubtful; see the notes after them.", "structure": {"cell": {"a": 4.945, "c": 9.661}, "sites": [["Ra", "2a", 0, 0, 0], ["Al", "2c", "1/3", "2/3", 0.25], ["B", "2d", "2/3", "1/3", 0.25], ["O", "6h", 0.3908, 0.054, 0.25], ["F", "4f", "1/3", "2/3", 0.059]], "relaxed_in": "r²SCAN", "starting_structure": "a guess, made by putting other elements into another crystal's structure, with its cell estimated from like compounds, by learned potentials and a fit to DFT's volumes"}, "values": {"refractive_index_at_long_wavelengths": 1.62, "electronic_permittivity": 2.64, "refractive_index_at_589_nm": 1.63, "refractive_index_at_589_nm_by_polarisation": {"across c": 1.65, "along c": 1.61}, "birefringence_at_long_wavelengths": 0.033, "birefringence_at_589_nm": 0.034, "abbe_number": 85, "onset_of_direct_absorption_at_1_per_μm_eV": 8.43, "onset_above_band_gap_eV": 0.7, "onset_of_direct_absorption_at_10_per_μm_eV": 9.3, "direct_absorption_at_589_nm_per_μm": 0, "efficiency_of_an_ideal_solar_cell_0.5_μm_thick_by_direct_absorption_percent": 0.0}, "ground_state": {"method": "r²SCAN", "program": "dft", "energy_above_hull_meV_per_atom": 0, "magnetic_order": "none"}, "notes_on_the_results": {"notes": ["Every transition is moved up by 1.03 eV, which makes the least direct gap 7.86 eV, as in HSE06. The band gap in HSE06 is 7.74 eV, and without phonons nothing is absorbed between the two.", "The transition across r²SCAN's least direct gap, at Γ, is forbidden or nearly so: its Kane energy 2|p|²/m is under 0.01 eV. The first transition at that point whose mean Kane energy is 1 eV or more lies 0.58 eV higher.", "Direct absorption that is under 1 per μm, but can still matter in a thick piece, begins at the least direct gap of 7.86 eV.", "The polarisations' onsets lie close together: their spread, from where one reaches 1 per μm to where all do, is 0.02 eV.", "Up to 15 eV, the mean ε₂, smoothed by 0.1 eV, has peaks of 3.3 at 9.8 eV, 3.1 at 10.8 eV and 3.2 at 11.8 eV.", "Spin–orbit coupling, which is left out, narrows the least direct gap by 0.06 eV, and may move the onsets by as much."]}, "run_times": {"this_property": ["HSE06 single point with band energies (16 atoms, 32 k-points, bands at 3 k-points): 40 s on 16 vCPUs (Intel Xeon).", "r²SCAN single point with independent-particle optics, 2 runs (16 atoms, 108 k-points): 33 s (1 k-point for the optics, 45 empty bands) and 9.1 min (62 empty bands, k·p interpolation between the k-points) on 4 vCPUs (Intel Xeon).", "Together these used 49 vCPU-minutes."]}}